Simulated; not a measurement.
{"formula": "Li7TaO6", "space_group": "R3", "property": "shifts of the vibrations at Γ with pressure", "method": {"name": "harmonic modes at Γ, from force constants by perturbation theory in r²SCAN, in cells with 2% less and more volume, with the shape and atoms relaxed", "program": "The DFT code, with our own scripts for the modes and their slopes", "known_error": "In our tests on 14 insulators without moments, half of 62 measured slopes, all under 10 cm⁻¹ per GPa, were met within 0.4, and nine in ten within 1.1."}, "notes": ["A Grüneisen parameter is −d ln ν/d ln V, and a slope is that times the frequency over the bulk modulus, both at zero pressure and 0 K.", "Polar modes are taken at their transverse frequencies.", "In our tests, two codes' Grüneisen parameters differed by up to 0.15 for lines above 170 cm⁻¹, and mostly by up to 0.4 for those from 90 to 150, and none under 90 was compared.", "The values leave out spin–orbit coupling.", "The remaining notes are on the crystal's structure and ground state.", "In a wide-gap oxide of Ti, V, Nb, Ta, Mo or W, the gap in r²SCAN is typically 0 to 15% below the measured edge of absorption, by our tests."], "structure": {"cell": {"a": 5.516, "c": 14.574}, "sites": [["Li", "3a", 0, 0, 0], ["Li", "9b", 0.0059, 0.3893, 0.4619], ["Li", "9b", 0.0163, 0.7291, 0.564], ["Ta", "3a", 0, 0, 0.3475], ["O", "9b", 0.0487, 0.6766, 0.0949], ["O", "9b", 0.0555, 0.3539, 0.932]], "relaxed_in": "r²SCAN", "starting_structure": "a calculated one from the Materials Project"}, "values": {"highest_mode_slope_cm-1_per_GPa": 6.5, "highest_mode_gruneisen_parameter": 0.89, "least_gruneisen_parameter_of_modes_from_50_cm-1": 0.86, "modes": [{"frequency_cm-1": 188, "symmetry": "E", "allowed_in": "Raman and infrared", "gruneisen_parameter": 1.62, "slope_cm-1_per_GPa": 3.0, "kinetic_energy_and_motion": "O 63%, Li 35%"}, {"frequency_cm-1": 216, "symmetry": "E", "allowed_in": "Raman and infrared", "gruneisen_parameter": 1.08, "slope_cm-1_per_GPa": 2.3, "kinetic_energy_and_motion": "Li 44%, Ta 28%, O 28%"}, {"frequency_cm-1": 227, "symmetry": "A", "allowed_in": "Raman and infrared", "gruneisen_parameter": 1.51, "slope_cm-1_per_GPa": 3.3, "kinetic_energy_and_motion": "Li 57%, Ta 22%, O 22%"}, {"frequency_cm-1": 265, "symmetry": "E", "allowed_in": "Raman and infrared", "gruneisen_parameter": 0.86, "slope_cm-1_per_GPa": 2.2, "kinetic_energy_and_motion": "Li 51%, O 47%"}, {"frequency_cm-1": 288, "symmetry": "E", "allowed_in": "Raman and infrared", "gruneisen_parameter": 1.35, "slope_cm-1_per_GPa": 3.8, "kinetic_energy_and_motion": "Li 51%, O 46%"}, {"frequency_cm-1": 295, "symmetry": "A", "allowed_in": "Raman and infrared", "gruneisen_parameter": 1.6, "slope_cm-1_per_GPa": 4.6, "kinetic_energy_and_motion": "O 78%"}, {"frequency_cm-1": 331, "symmetry": "A", "allowed_in": "Raman and infrared", "gruneisen_parameter": 1.21, "slope_cm-1_per_GPa": 3.9, "kinetic_energy_and_motion": "O 65%, Li 35%"}, {"frequency_cm-1": 337, "symmetry": "E", "allowed_in": "Raman and infrared", "gruneisen_parameter": 1.69, "slope_cm-1_per_GPa": 5.5, "kinetic_energy_and_motion": "Li 59%, O 39%; stretches Li–O"}, {"frequency_cm-1": 356, "symmetry": "A", "allowed_in": "Raman and infrared", "gruneisen_parameter": 1.01, "slope_cm-1_per_GPa": 3.5, "kinetic_energy_and_motion": "O 85%"}, {"frequency_cm-1": 383, "symmetry": "A", "allowed_in": "Raman and infrared", "gruneisen_parameter": 1.71, "slope_cm-1_per_GPa": 6.3, "kinetic_energy_and_motion": "Li 80%, O 18%; stretches Li–O"}, {"frequency_cm-1": 388, "symmetry": "E", "allowed_in": "Raman and infrared", "gruneisen_parameter": 1.37, "slope_cm-1_per_GPa": 5.2, "kinetic_energy_and_motion": "Li 71%, O 27%"}, {"frequency_cm-1": 433, "symmetry": "E", "allowed_in": "Raman and infrared", "gruneisen_parameter": 1.63, "slope_cm-1_per_GPa": 6.8, "kinetic_energy_and_motion": "Li 59%, O 41%; stretches Li–O"}, {"frequency_cm-1": 434, "symmetry": "A", "allowed_in": "Raman and infrared", "gruneisen_parameter": 1.45, "slope_cm-1_per_GPa": 6.1, "kinetic_energy_and_motion": "Li 81%, O 18%; stretches Li–O"}, {"frequency_cm-1": 447, "symmetry": "A", "allowed_in": "Raman and infrared", "gruneisen_parameter": 1.9, "slope_cm-1_per_GPa": 8.2, "kinetic_energy_and_motion": "Li 55%, O 45%; stretches Li–O"}, {"frequency_cm-1": 455, "symmetry": "E", "allowed_in": "Raman and infrared", "gruneisen_parameter": 1.13, "slope_cm-1_per_GPa": 5.0, "kinetic_energy_and_motion": "O 72%, Li 28%"}, {"frequency_cm-1": 484, "symmetry": "A", "allowed_in": "Raman and infrared", "gruneisen_parameter": 0.92, "slope_cm-1_per_GPa": 4.3, "kinetic_energy_and_motion": "Li 68%, O 30%"}, {"frequency_cm-1": 486, "symmetry": "E", "allowed_in": "Raman and infrared", "gruneisen_parameter": 1.24, "slope_cm-1_per_GPa": 5.8, "kinetic_energy_and_motion": "Li 67%, O 33%; stretches Li–O"}, {"frequency_cm-1": 526, "symmetry": "A", "allowed_in": "Raman and infrared", "gruneisen_parameter": 0.99, "slope_cm-1_per_GPa": 5.0, "kinetic_energy_and_motion": "Li 80%, O 20%"}, {"frequency_cm-1": 537, "symmetry": "E", "allowed_in": "Raman and infrared", "gruneisen_parameter": 1.57, "slope_cm-1_per_GPa": 8.2, "kinetic_energy_and_motion": "O 77%, Li 23%"}, {"frequency_cm-1": 550, "symmetry": "A", "allowed_in": "Raman and infrared", "gruneisen_parameter": 1.21, "slope_cm-1_per_GPa": 6.5, "kinetic_energy_and_motion": "O 71%, Li 29%; stretches Ta–O and Li–O"}, {"frequency_cm-1": 575, "symmetry": "E", "allowed_in": "Raman and infrared", "gruneisen_parameter": 1.05, "slope_cm-1_per_GPa": 5.8, "kinetic_energy_and_motion": "Li 64%, O 36%"}, {"frequency_cm-1": 591, "symmetry": "A", "allowed_in": "Raman and infrared", "gruneisen_parameter": 1.18, "slope_cm-1_per_GPa": 6.8, "kinetic_energy_and_motion": "Li 90%"}, {"frequency_cm-1": 604, "symmetry": "E", "allowed_in": "Raman and infrared", "gruneisen_parameter": 1.1, "slope_cm-1_per_GPa": 6.4, "kinetic_energy_and_motion": "Li 56%, O 40%"}, {"frequency_cm-1": 622, "symmetry": "A", "allowed_in": "Raman and infrared", "gruneisen_parameter": 1.31, "slope_cm-1_per_GPa": 7.9, "kinetic_energy_and_motion": "Li 82%, O 16%; stretches Li–O"}, {"frequency_cm-1": 647, "symmetry": "E", "allowed_in": "Raman and infrared", "gruneisen_parameter": 1.65, "slope_cm-1_per_GPa": 10.4, "kinetic_energy_and_motion": "Li 78%, O 22%; stretches Li–O"}, {"frequency_cm-1": 757, "symmetry": "A", "allowed_in": "Raman and infrared", "gruneisen_parameter": 0.89, "slope_cm-1_per_GPa": 6.5, "kinetic_energy_and_motion": "O 95%; stretches Ta–O"}], "bulk_modulus_GPa": 103, "percent_change_of_axes_for_1_percent_of_volume": {"a": 0.36, "c": 0.28}}, "ground_state": {"method": "r²SCAN", "program": "dft", "energy_above_hull_meV_per_atom": 35, "magnetic_order": "none"}, "notes_on_the_results": {"notes": ["A separate calculation of its harmonic spectrum, by frozen waves, found no imaginary mode at its own wavevectors."]}, "run_times": {"this_property": ["r²SCAN relaxation in a fixed cell, 5 runs (14 atoms, 7×7×7 k-mesh): from 9 s (2 steps) to 16 s (6 steps) on 16 vCPUs (AMD EPYC), summing to 58 s.", "r²SCAN DFPT Γ-point phonons with their ground state, 3 runs (14 atoms, 4×4×4 k-mesh): 13 to 15 s each on 16 vCPUs (AMD EPYC), summing to 42 s.", "Together these used 27 vCPU-minutes."]}}